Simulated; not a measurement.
{"formula": "K3Zn2PdF9", "space_group": "P-3m1", "property": "magnetic ordering temperature, exchange couplings and magnons", "method": {"name": "r²SCAN fit to collinear orders' energies, with a classical Monte Carlo", "program": "The DFT code and UppASD 6.0.2", "known_error": "On insulators in our tests, it came within a quarter of the measured ordering temperature for 8 of 17, and was mostly too high."}, "notes": ["These values belong to the calculated collinear order, which may well not be the real one, and another order would have others.", "The couplings are from the energies of collinear orders, with the relaxed crystal held. 6 runs were made, in cells of up to 30 atoms. The k-meshes have 24 to 36 points.", "They are fitted to E = −Σ J e·e over pairs of unit vectors, so a positive J favours parallel spins. There are 3 couplings, out to 9.2 Å, which take in those of longer bonds. They have as many terms as there are energies, so nothing tests the fit.", "The model leaves out anisotropy, which can hold a collinear order against a small gain.", "The Curie–Weiss temperature is much rougher than an ordering temperature, and can have the wrong sign where couplings compete.", "A coupling's neighbours are the number of such pairs that an atom of its first site has, on average.", "With the same couplings, quantum spins S would have mean-field and Curie–Weiss temperatures (S + 1)/S times as large as these classical ones.", "The remaining notes are on the crystal's structure and ground state.", "r²SCAN can choose the wrong magnetic order, or give one to a crystal that really has none."], "caution": "Some of these results are doubtful; see the notes after them.", "values": {"neel_temperature_K": null, "mean_field_temperature_K": null, "curie_weiss_temperature_K": -79, "model_keeps_the_order": false, "magnon_bandwidth_meV": null, "mean_spins_with_what_they_induce_μB": {"Pd": 2.0}, "chief_couplings": [{"pair": "Pd–Pd", "distance_Å": 5.82, "neighbours": 6, "spins": "67% opposed", "J_meV": -3.28}, {"pair": "Pd–Pd", "distance_Å": 7.16, "neighbours": 2, "spins": "parallel", "J_meV": -0.09}, {"pair": "Pd–Pd", "distance_Å": 9.23, "neighbours": 12, "spins": "67% opposed", "J_meV": -0.05}]}, "structure": {"cell": {"a": 5.823, "c": 7.161}, "sites": [["K", "1a", 0, 0, 0], ["K", "2d", "1/3", "2/3", 0.3359], ["Zn", "2d", "1/3", "2/3", 0.8432], ["Pd", "1b", 0, 0, 0.5], ["F", "3e", 0.5, 0, 0], ["F", "6i", 0.1727, 0.8273, 0.6773]], "relaxed_in": "r²SCAN", "starting_structure": "a calculated one from the Alexandria database"}, "ground_state": {"method": "r²SCAN", "program": "dft", "energy_above_hull_meV_per_atom": 12, "magnetic_order": "antiferromagnetic"}, "notes_on_the_results": {"notes": ["All of one atom's couplings add up to: Pd +6.57 meV. In such a sum each counts as positive where it favours this order. In the model, parallel spins lie 13 meV per spin above this order, with the structure held.", "Cooled in UppASD, the model ends in a spiral or canted state, 1.7 meV per spin below this order. That gain is 33.9% of the cooled state's energy. In that state the Pd–Pd pairs at 5.82 Å that are parallel in this order have a mean cosine of −0.50, and the Pd–Pd pairs at 5.82 Å that are opposed in this order have a mean cosine of −0.50.", "In a classical Monte Carlo (UppASD) the cooled state orders at 14 K, against 38 K in mean field. Since that state isn't the collinear order that was calculated, neither of its temperatures is given as a value. In one direction its order has next to no stiffness, since its layers or chains are hardly coupled or since couplings cancel, and a lone layer or chain of such spins never quite orders. So the Monte Carlo's figure is only an estimate: the temperature at which the order spreads across the finite sample that was simulated, or across one of its layers. Whether and where the real crystal orders would depend on its anisotropy and on quantum fluctuations, which are left out.", "The remaining notes are on the crystal's structure and ground state.", "A non-collinear magnetic order, of which none was calculated, is likely to be lower.", "Without a U, the gap in r²SCAN of a compound with moments on an open d shell can be several times too narrow."]}, "run_times": {"this_property": ["r²SCAN single point, 4 runs (30 atoms, 24 k-points, spin-polarised): 8 to 20 s each on 16 vCPUs (Intel Xeon), summing to 52 s.", "r²SCAN single point, 2 runs (30 atoms, 36 k-points, spin-polarised): 36 to 39 s each on 4 vCPUs (Intel Xeon).", "UppASD, classical Heisenberg Monte Carlo temperature scan with the model's ground state (2 spins and 20 couplings per cell, supercells of some thousands of spins): 69 s on 16 vCPUs (AMD EPYC).", "Together these used 37 vCPU-minutes."]}}